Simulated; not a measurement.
{"formula": "Bi3In3S8", "space_group": "R-3m", "property": "Seebeck coefficient against doping and temperature", "of": {"carriers": "electrons"}, "method": {"name": "Boltzmann equation at a constant relaxation time, on r²SCAN's bands with spin–orbit coupling and without rVV10", "program": "The DFT code and BoltzTraP2 26.3.1", "known_error": "In our tests on six undoped semimetals at 300 K, it had the wrong sign in four, and missed the measured coefficients by 9 to 177 μV/K. In later tests with the DFT code on ScAs and WSi₂, whose bands overlap by over 1 eV, it had the right signs, and missed their small coefficients by up to 7 μV/K. Our only test on a doped crystal whose bands overlap by over 0.1 eV in r²SCAN was Cu₃SbSe₄, which is really a semiconductor, and there it missed measured coefficients by up to 340 μV/K."}, "notes": ["Each mass is that of one parabolic band with as many electrons and the same conductivity or Seebeck coefficient. Those are of the electrons alone, and count the undoped crystal's own among them.", "The values without an axis are for grains of all orientations side by side.", "While one sign of carrier conducts, the coefficient depends on how the relaxation time changes with energy, and not on its length. The second set of values has scattering in proportion to the density of states, which in doped crystals missed measurements by more, nearly always falling short, and sometimes had the wrong sign. Among undoped semimetals it had the measured sign in CoSi, NbP, NbAs, TaAs and ScAs, but on r²SCAN's bands not in Fe₂VAl.", "Doping only moves the Fermi level in the static crystal's bands, which is crude at 10²¹ per cm³. Phonon drag and polarons are left out, and whether the crystal can be so doped or so heated isn't calculated."], "caution": "Some of these results are doubtful; see the notes after them.", "values": {"net_doping_per_cm3": [1e+18, 1e+19, 1e+20, 1e+21], "seebeck_coefficient_microvolt_per_K": {"300 K": [-3, -3, -3, 0], "600 K": [-4, -4, -4, 0], "900 K": [-6, -6, -5, 0]}, "seebeck_coefficient_with_scattering_by_density_of_states_microvolt_per_K": {"300 K": [18, 18, 17, 13], "600 K": [29, 29, 29, 27], "900 K": [36, 36, 36, 37]}, "seebeck_coefficient_by_axis_microvolt_per_K": {"a": {"300 K": [-3, -3, -3, -1], "600 K": [-5, -5, -5, -1], "900 K": [-6, -6, -6, -1]}, "c": {"300 K": [-1, -1, -1, 2], "600 K": [-3, -3, -2, 4], "900 K": [-5, -4, -4, 4]}}, "conductivity_over_relaxation_time_1e18_per_ohm_m_s": {"300 K": [160, 160, 160, 160], "600 K": [160, 160, 160, 160], "900 K": [150, 150, 150, 150]}, "conductivity_over_relaxation_time_by_axis_1e18_per_ohm_m_s": {"a": {"300 K": [180, 180, 180, 190], "600 K": [180, 180, 180, 180], "900 K": [180, 180, 180, 180]}, "c": {"300 K": [110, 110, 110, 110], "600 K": [100, 100, 110, 100], "900 K": [100, 100, 100, 100]}}, "undoped_seebeck_coefficient_microvolt_per_K": {"300 K": -3, "600 K": -4, "900 K": -6}, "undoped_seebeck_coefficient_with_scattering_by_density_of_states_microvolt_per_K": {"300 K": 18, "600 K": 29, "900 K": 36}, "undoped_seebeck_coefficient_by_axis_microvolt_per_K": {"a": {"300 K": -3, "600 K": -5, "900 K": -6}, "c": {"300 K": -1, "600 K": -3, "900 K": -5}}, "undoped_conductivity_over_relaxation_time_1e18_per_ohm_m_s": {"300 K": 160, "600 K": 160, "900 K": 150}, "undoped_conductivity_over_relaxation_time_by_axis_1e18_per_ohm_m_s": {"a": {"300 K": 180, "600 K": 180, "900 K": 180}, "c": {"300 K": 110, "600 K": 100, "900 K": 100}}, "undoped_carriers_of_each_sign_per_cm3": {"300 K": 2.2e+21, "600 K": 2.2e+21, "900 K": 2.3e+21}, "fermi_level_above_the_conduction_band_bottom_eV": {"300 K": [1.32, 1.32, 1.33, 1.39], "600 K": [1.31, 1.31, 1.32, 1.39], "900 K": [1.3, 1.3, 1.31, 1.38]}, "conductivity_mass_in_electron_masses": {"300 K": [0.81, 0.81, 0.83, 0.94], "600 K": [0.83, 0.83, 0.84, 0.96], "900 K": [0.86, 0.86, 0.87, 0.99]}, "seebeck_mass_in_electron_masses": {"300 K": [0.66, 0.66, 0.66, 0.61], "600 K": [0.59, 0.59, 0.6, 0.61], "900 K": [0.55, 0.55, 0.55, 0.57]}, "highest_power_factor_over_relaxation_time_1e10_W_per_m_K2_s": {"300 K": 0.12, "600 K": 0.31, "900 K": 0.53}, "doping_at_that_power_factor_per_cm3": {"300 K": 1e+17, "600 K": 1e+17, "900 K": 1e+17}, "seebeck_coefficient_at_that_power_factor_microvolt_per_K": {"300 K": -3, "600 K": -4, "900 K": -6}, "overlap_of_these_bands_eV": 1.75}, "structure": {"cell": {"a": 8.145, "c": 19.346}, "sites": [["Bi", "9d", 0.5, 0, 0.5], ["In", "3a", 0, 0, 0], ["In", "6c", 0, 0, 0.3817], ["S", "6c", 0, 0, 0.2487], ["S", "18h", 0.1568, 0.8432, 0.0806]], "relaxed_in": "r²SCAN+rVV10", "starting_structure": "a calculated one from the Alexandria database"}, "ground_state": {"method": "r²SCAN+rVV10", "program": "dft", "energy_above_hull_meV_per_atom": 125, "magnetic_order": "none"}, "notes_on_the_results": {"notes": ["The undoped crystal's own electrons and holes change the coefficient by 10 μV/K or more up to 10²⁰ per cm³ at 300 K, up to 10²¹ at 600 K and up to 10²¹ at 900 K, and the second set's often at heavier doping and lower temperature too. Those values hang on the overlap, and on giving electrons and holes the same relaxation time. r²SCAN can close a real gap. HSE06 gives these bands no gap.", "The bands have an overlap of 1.75 eV, against an overlap of 1.93 eV without spin–orbit coupling. A narrow gap or an overlap can change much with the method, and these results with it.", "Within 0.3 eV of their bottom, the conduction bands have minima at Γ (one valley).", "BoltzTraP2 interpolated the bands from 421 k-points that symmetry leaves distinct, and misses further points in and around the overlap by about 1 meV.", "If the real crystal has a gap, even HSE06 may leave it too narrow or closed, since the structure was relaxed without one, which can move the bonds that set it.", "The undoped values hang on the overlap, and the coefficient above all on the assumption that electrons and holes have the same relaxation time. At 300, 600 and 900 K the two sets disagree even in its sign, so the bands alone don't settle it.", "The highest power factor is sought among the dopings of 10¹⁷ to 10²¹ per cm³ that give the coefficient the carriers' own sign, and leave the Fermi level within 0.5 eV of the overlap. At 300, 600 and 900 K it is still rising at one of those limits. At 300, 600 and 900 K its coefficient is under 100 μV/K in size, so the carriers' own conduction of heat would leave a poor thermoelectric.", "The remaining notes are on the crystal's structure and ground state.", "Spin–orbit coupling takes the ground state's density of states at the Fermi level from 0.22 to 0.32 per eV per atom."]}, "run_times": {"this_property": ["r²SCAN single point (14 atoms, 3×3×3 k-mesh): 6 s on 4 vCPUs (AMD EPYC).", "r²SCAN single point (14 atoms, 7×7×7 k-mesh): 6 s on 16 vCPUs (AMD EPYC).", "r²SCAN single point with band energies (14 atoms, 5×5×5 k-mesh, bands at 91 k-points): 11 s on 16 vCPUs (AMD EPYC).", "r²SCAN+SOC single point with band energies, 4 runs (14 atoms, 175 k-points): from 25 s (bands at 19 k-points) to 1.8 min (bands at 253 k-points) on 16 vCPUs (AMD EPYC), summing to 4.0 min.", "BoltzTraP2, band interpolation and Boltzmann transport (14 atoms, 11 bands, 421 irreducible k-points): 10 s on 4 vCPUs (AMD EPYC).", "BoltzTraP2, band interpolation and search for valleys (14 atoms, 11 bands, 421 irreducible k-points): 6 s on 4 vCPUs (AMD EPYC).", "Together these used 71 vCPU-minutes."]}}